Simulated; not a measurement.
{"formula": "C10H7F3N2O2S", "space_group": "P-1", "property": "electric field gradients and quadrupole couplings", "method": {"name": "r²SCAN+rVV10", "program": "dft", "known_error": "In our tests on 74 crystals, 83 quadrupole couplings of various elements lay typically 10% from the measured ones, and within 25% four times in five, though small ones can be far off."}, "notes": ["The gradients are for atoms at rest. Vzz is the tensor's principal value of largest size. A coupling is the size of eQVzz/h, for the isotope's tabulated quadrupole moment Q (Stone, IAEA, INDC(NDS)-0833, 2021). A site's number counts its element's sites in the structure's order.", "Our tests had no ²H, and no ¹⁴N in a molecule. Where water or a CH₃, NH₃ or NH₄ group turns, a measured coupling is an average, and can be far smaller.", "The remaining notes are on the crystal's structure and ground state.", "In a crystal of molecules, the gap in r²SCAN+rVV10 was typically 35 to 45% narrower than by G₀W₀ in our tests."], "caution": "Some of these results are doubtful; see the notes after them.", "values": {"sites": {"C1": {"Vzz_1e21_V_per_m2": -3.91, "asymmetry": 0.05}, "C2": {"Vzz_1e21_V_per_m2": 3.2, "asymmetry": 0.3}, "C3": {"Vzz_1e21_V_per_m2": 3.15, "asymmetry": 0.11}, "C4": {"Vzz_1e21_V_per_m2": -3.41, "asymmetry": 0.67}, "C5": {"Vzz_1e21_V_per_m2": 2.55, "asymmetry": 0.29}, "C6": {"Vzz_1e21_V_per_m2": 3.68, "asymmetry": 0.1}, "C7": {"Vzz_1e21_V_per_m2": 3.2, "asymmetry": 0.16}, "C8": {"Vzz_1e21_V_per_m2": 3.02, "asymmetry": 0.26}, "C9": {"Vzz_1e21_V_per_m2": -3.37, "asymmetry": 0.07}, "C10": {"Vzz_1e21_V_per_m2": 3.16, "asymmetry": 0.15}, "H1": {"Vzz_1e21_V_per_m2": 2.8, "asymmetry": 0.07, "isotope": "2H", "quadrupole_coupling_size_MHz": 0.194, "highest_NQR_line_MHz": 0.148}, "H2": {"Vzz_1e21_V_per_m2": 2.9, "asymmetry": 0.05, "isotope": "2H", "quadrupole_coupling_size_MHz": 0.2, "highest_NQR_line_MHz": 0.153}, "H3": {"Vzz_1e21_V_per_m2": 2.65, "asymmetry": 0.1, "isotope": "2H", "quadrupole_coupling_size_MHz": 0.183, "highest_NQR_line_MHz": 0.142}, "H4": {"Vzz_1e21_V_per_m2": 2.87, "asymmetry": 0.06, "isotope": "2H", "quadrupole_coupling_size_MHz": 0.199, "highest_NQR_line_MHz": 0.152}, "H5": {"Vzz_1e21_V_per_m2": 2.72, "asymmetry": 0.1, "isotope": "2H", "quadrupole_coupling_size_MHz": 0.188, "highest_NQR_line_MHz": 0.146}, "H6": {"Vzz_1e21_V_per_m2": 2.86, "asymmetry": 0.07, "isotope": "2H", "quadrupole_coupling_size_MHz": 0.198, "highest_NQR_line_MHz": 0.152}, "H7": {"Vzz_1e21_V_per_m2": 2.85, "asymmetry": 0.06, "isotope": "2H", "quadrupole_coupling_size_MHz": 0.197, "highest_NQR_line_MHz": 0.151}, "O1": {"Vzz_1e21_V_per_m2": 11.0, "asymmetry": 0.14, "isotope": "17O", "quadrupole_coupling_size_MHz": 6.81, "highest_NQR_line_MHz": 2.04}, "O2": {"Vzz_1e21_V_per_m2": 11.7, "asymmetry": 0.07, "isotope": "17O", "quadrupole_coupling_size_MHz": 7.24, "highest_NQR_line_MHz": 2.17}, "N1": {"Vzz_1e21_V_per_m2": 4.35, "asymmetry": 0.77, "Vzz_axis": "towards a neighbouring N", "isotope": "14N", "quadrupole_coupling_size_MHz": 2.15, "highest_NQR_line_MHz": 2.03}, "N2": {"Vzz_1e21_V_per_m2": 11.8, "asymmetry": 0.82, "Vzz_axis": "at 18° to its shortest bond (to N)", "isotope": "14N", "quadrupole_coupling_size_MHz": 5.85, "highest_NQR_line_MHz": 5.59}, "S": {"Vzz_1e21_V_per_m2": -2.5, "asymmetry": 0.94, "isotope": "33S", "quadrupole_coupling_size_MHz": 4.2, "highest_NQR_line_MHz": 2.39}, "F1": {"Vzz_1e21_V_per_m2": 26.9, "asymmetry": 0.02}, "F2": {"Vzz_1e21_V_per_m2": 27.3, "asymmetry": 0.01}, "F3": {"Vzz_1e21_V_per_m2": 27.4, "asymmetry": 0.03}}}, "structure": {"cell": {"a": 6.586, "b": 8.859, "c": 10.128, "alpha": 108.26, "beta": 98.21, "gamma": 109.9}, "sites": [["C", "2i", 0.0226, 0.3146, 0.08], ["C", "2i", 0.1965, 0.9251, 0.389], ["C", "2i", 0.2278, 0.0528, 0.3349], ["C", "2i", 0.2386, 0.847, 0.5995], ["C", "2i", 0.2502, 0.9722, 0.5406], ["C", "2i", 0.3113, 0.2294, 0.4288], ["C", "2i", 0.3295, 0.1504, 0.6357], ["C", "2i", 0.3594, 0.278, 0.5765], ["C", "2i", 0.3628, 0.0628, 0.837], ["C", "2i", 0.3786, 0.1901, 0.7862], ["H", "2i", 0.1317, 0.7889, 0.3178], ["H", "2i", 0.19, 0.0187, 0.2192], ["H", "2i", 0.1903, 0.7112, 0.5331], ["H", "2i", 0.3347, 0.3275, 0.3832], ["H", "2i", 0.4065, 0.085, 0.9506], ["H", "2i", 0.4194, 0.413, 0.6492], ["H", "2i", 0.4315, 0.3224, 0.8626], ["O", "2i", 0.059, 0.454, 0.3521], ["O", "2i", 0.1952, 0.4984, 0.8232], ["N", "2i", 0.2979, 0.8935, 0.7427], ["N", "2i", 0.3317, 0.7807, 0.8052], ["S", "2i", 0.117, 0.6138, 0.7808], ["F", "2i", 0.0518, 0.1726, 0.0834], ["F", "2i", 0.1031, 0.7267, 0.052], ["F", "2i", 0.224, 0.4386, 0.1035]], "relaxed_in": "r²SCAN+rVV10", "starting_structure": "a measured one from the Crystallography Open Database"}, "ground_state": {"method": "r²SCAN+rVV10", "program": "dft", "energy_above_hull_meV_per_atom": 361, "magnetic_order": "none"}, "notes_on_the_results": {"notes": ["By Löwdin's projections, N1's p orbital along the axis of Vzz holds 1.10 electrons, and the two across it 1.29 each on average; N2's p orbital along the axis of Vzz holds 0.97 electrons, and the two across it 1.56 each on average. These counts move charge from anions to cations, so they compare only between sites with like neighbours, and to about 0.03 electron. In our tests such counts followed large changes of a gradient, but not always those of about 10%.", "Where the asymmetry is near 1, Vzz's sign and axis say little."]}, "run_times": {"this_property": ["r²SCAN+rVV10 single point with electric field gradients (50 atoms, 80 k-points): 15 s on 16 vCPUs (AMD EPYC).", "r²SCAN+rVV10 single point (50 atoms, 80 k-points): 19 s on 16 vCPUs (AMD EPYC).", "Together these used 9.1 vCPU-minutes."]}}